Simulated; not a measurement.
{"formula": "SrPdSn", "space_group": "Pnma", "property": "Bader charges", "method": {"name": "r²SCAN, with Bader's analysis of the density", "program": "our DFT code", "known_error": "In our tests on over 100 crystals, our DFT code's and VASP's mean charges of an element differed by 0.01 e in the median, and by about 0.3 e at most, in perchlorates, where our DFT code's match a calculation with all the electrons."}, "notes": ["A Bader charge is not an oxidation state: in a salt it's usually smaller, and in an alloy it also counts how the atoms share the space.", "Our own script averages the atoms' charges, and gives any maximum of the density on a bond between two like atoms of a non-metal or metalloid to those atoms.", "Electrons between the atoms, as in an electride, count as an atom's unless the density has a maximum there.", "The values leave out spin–orbit coupling."], "structure": {"cell": {"a": 7.704, "b": 4.782, "c": 8.077}, "sites": [["Sr", "4c", 0.0229, 0.25, 0.1824], ["Pd", "4c", 0.301, 0.25, 0.8935], ["Sn", "4c", 0.1618, 0.25, 0.5749]], "relaxed_in": "r²SCAN", "starting_structure": "a calculated one from the Alexandria database"}, "values": {"mean_charges_e": {"Sr": 1.34, "Pd": -1.09, "Sn": -0.26}, "mean_basin_volumes_Å3": {"Sr": 19.4, "Pd": 26.9, "Sn": 28.1}}, "ground_state": {"method": "r²SCAN", "program": "our DFT code", "energy_above_hull_meV_per_atom": 19, "magnetic_order": "none"}, "notes_on_the_results": {"notes": ["The remaining notes are on the crystal's structure and ground state.", "The crystal lies 19 meV per atom above another structure of this formula, one from Alexandria in space group P2_1/c."]}, "run_times": {"this_property": ["Our DFT code, r²SCAN single point with Bader charges (12 atoms, 300 k-points): 15 s on 16 vCPUs (AMD EPYC)."]}}